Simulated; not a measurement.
{"material": "Al0.75Sc0.25N with Ca on 4.17% of the cation sites and O on 4.17% of the anion sites, stress-free", "wanted": "its permittivity, stiffness and piezoelectric constants", "series": ["Wurtzites with 2 Ca on cation sites and 2 O on anion sites, in a cell of 48 formula units, stress-free: the host changes", "Al0.75Sc0.25N with 2 X on cation sites and 2 O on anion sites, in a cell of 48 formula units, stress-free: the element X changes", "Al0.75Sc0.25N with n Ca on cation sites and n O on anion sites, in a cell of 48 formula units, stress-free: the number n changes"], "method": "Plane-wave PAW DFT in our DFT code, at 0 K, in a neutral periodic cell of 48 formula units, Al34Sc12Ca2N46O2, with a smooth cutoff centred at 570 eV (510 in HSE06). Structures were searched with the learned potential PET-MAD, and relaxed on the forces of r²SCAN+rVV10. The cations are in one fixed quasi-random arrangement. Vacancies and guest anions are on the lowest sites that a search of the stress-free phase found. The cell's a and c are relaxed, and it keeps its hexagonal shape. Values in r²SCAN, PBEsol, LDA and HSE06 are each relaxed again in that functional, on its own lattice. Gaps are between the last filled and the first empty level on four k-points that include Γ, after a search for lower electronic states. Optical permittivities and Born charges are by perturbation theory, on k-points that our DFT code refines. The ions' harmonic response, the stiffness and the Berry phases are by finite differences on the k-point (¼, ¼, ¼), and in HSE06 on those four points.", "definitions": "Permittivities are relative and at fixed strain, stiffnesses are at fixed field, and piezoelectric constants are the proper ones. All are those of one domain, with no part from moving walls, hopping defects or a change of phase. Axis 3 is c, from a cation to the anion that it bonds along c, and the tensors are averaged about it. d33f = e33/C33 and e31f = e31 − e33·C13/C33 are a clamped film's, kt² = e33²/(e33² + ε₀·ε33·C33), and the sound speed is the longitudinal one at open circuit. The effective polar frequency is that at which one vibration with all the Born charges' strength would give the ions' part of the permittivity. The shifts are means along axis 3, for a field or a strain along it, and linearity is tested only there. Coordinations are Hoppe's effective ones.", "known_errors": ["Mean errors of r²SCAN+rVV10 against measurements at room temperature, with marks that were set beforehand: undoped wurtzites' stiffness, 5% on 15 values (mark 10%); undoped wurtzites' piezoelectric constants, 17% on 6 values (mark 20%); undoped wurtzites' static permittivity, 8% on 5 values (mark 15%); AlScN's stiffness, 5% on 14 values (mark 10%) and 8% on 6 changes with doping (mark 50%); AlScN's piezoelectric constants e, 10% on 11 values (mark 20%) and 22% on 2 changes with doping (mark 50%); AlScN's piezoelectric constants d, 13% on 7 values (mark 30%); d33 in wurtzite alloys other than AlScN, 57% on 4 values (mark 30%), which misses; their gain in d33, 37% on 6 changes with doping (mark 50%); AlN alloys' coupling, 36% on 7 values (mark 30%) and 65% on 2 changes with doping (mark 50%), which misses; AlN alloys' sound speed, 6% on 5 values (mark 7%) and 20% on 3 changes with doping (mark 50%); AlN alloys' static permittivity, 19% on 8 values (mark 20%); wurtzites' optical permittivity, 12% on 11 values (mark 10%) and 37% on 5 changes with doping (mark 50%), which misses.", "For AlN and its alloys alone, the sizes were off by these amounts: static permittivity −35 to +15% (9 values); constants e −13 to +24% (14 values); constants d −22 to +28% (9 values); coupling −4 to +94% (7 values); stiffness −16 to +14% (19 values); optical permittivity −6 to −3% (3 values).", "Most alloys' measured values are films' or resonators', and laboratories differ by up to about half, so that error may not all be the method's. Strained films, GaN's piezoelectric constants and hosts other than AlN, GaN and ZnO weren't checked against measurements.", "Against denser k-meshes, in three alloys, the semilocal permittivities, stiffnesses and e33 moved by 0.2% at most, and the shears' e by under 2%.", "In 8 polar cells VASP, along our DFT code's patterns of shifts, differed on average by 12.6% in the ions' part of ε33, 1.2% in e33 and 0.3% in C33.", "In 12 nitride alloys, the standard deviation between two or three quasi-random arrangements was 0 to 8% in e33, 1 to 12% in d33f and 0 to 5% in ε33."], "phases": {"wurtzite": {"static_permittivity_33": {"r²SCAN+rVV10": 12.42, "r²SCAN": 12.46, "PBEsol": 13.35, "LDA": 13.11, "HSE06": 12.33}, "static_permittivity_11": {"r²SCAN+rVV10": 9.15, "r²SCAN": 9.19, "PBEsol": 9.7, "LDA": 9.51, "HSE06": 8.98}, "optical_permittivity_33": {"r²SCAN+rVV10": 4.99, "r²SCAN": 4.97, "PBEsol": 5.46, "LDA": 5.4, "HSE06": 4.76}, "optical_permittivity_11": {"r²SCAN+rVV10": 4.79, "r²SCAN": 4.77, "PBEsol": 5.2, "LDA": 5.15, "HSE06": 4.58}, "e33_C_per_m2": {"r²SCAN+rVV10": 2.23, "r²SCAN": 2.15, "PBEsol": 2.37, "LDA": 2.51, "HSE06": 2.24}, "e31_C_per_m2": {"r²SCAN+rVV10": -0.72, "r²SCAN": -0.69, "PBEsol": -0.74, "LDA": -0.78, "HSE06": -0.71}, "e15_C_per_m2": {"r²SCAN+rVV10": -0.3, "r²SCAN": -0.28, "PBEsol": -0.3, "LDA": -0.32, "HSE06": -0.29}, "d33_pm_per_V": {"r²SCAN+rVV10": 15.8, "r²SCAN": 14.9, "PBEsol": 20.1, "LDA": 21.3, "HSE06": 16.1}, "d31_pm_per_V": {"r²SCAN+rVV10": -5.9, "r²SCAN": -5.6, "PBEsol": -7.4, "LDA": -7.9, "HSE06": -6.0}, "d15_pm_per_V": {"r²SCAN+rVV10": -3.0, "r²SCAN": -2.8, "PBEsol": -3.2, "LDA": -3.2, "HSE06": -2.8}, "d33f_pm_per_V": {"r²SCAN+rVV10": 9.47, "r²SCAN": 9.07, "PBEsol": 11.3, "LDA": 11.62, "HSE06": 9.64}, "e31f_C_per_m2": {"r²SCAN+rVV10": -1.91, "r²SCAN": -1.81, "PBEsol": -2.15, "LDA": -2.33, "HSE06": -1.92}, "thickness_coupling_kt2_percent": {"r²SCAN+rVV10": 16.1, "r²SCAN": 15.0, "PBEsol": 18.5, "LDA": 20.1, "HSE06": 16.5}, "C33_GPa": {"r²SCAN+rVV10": 235, "r²SCAN": 237, "PBEsol": 210, "LDA": 216, "HSE06": 233}, "C11_GPa": {"r²SCAN+rVV10": 312, "r²SCAN": 311, "PBEsol": 294, "LDA": 309, "HSE06": 314}, "C12_GPa": {"r²SCAN+rVV10": 145, "r²SCAN": 142, "PBEsol": 142, "LDA": 152, "HSE06": 144}, "C13_GPa": {"r²SCAN+rVV10": 126, "r²SCAN": 123, "PBEsol": 124, "LDA": 133, "HSE06": 126}, "C44_GPa": {"r²SCAN+rVV10": 100, "r²SCAN": 100, "PBEsol": 93, "LDA": 98, "HSE06": 102}, "sound_speed_along_c_km_per_s": {"r²SCAN+rVV10": 9.15, "r²SCAN": 9.15, "PBEsol": 8.78, "LDA": 8.87, "HSE06": 9.12}, "gap_eV": {"r²SCAN+rVV10": 3.5, "r²SCAN": 3.52, "PBEsol": 3.07, "LDA": 3.04, "HSE06": 4.44}, "lattice_constants_A": {"r²SCAN+rVV10": [3.247, 5.01], "r²SCAN": [3.25, 5.024], "PBEsol": [3.253, 4.998], "LDA": [3.229, 4.946], "HSE06": [3.248, 5.008]}, "what_explains_them_in_r²SCAN+rVV10": {"c_over_a": 1.543, "mean_u": 0.3932, "least_and_most_buckling_of_a_column_A": [0.21, 0.65], "volume_per_cation_site_A3": 22.87, "density_g_per_cm3": 3.349, "by_element": {"Al": {"coordination": 4.0, "bond_A": 1.9, "bader_charge_e": 2.5, "born_charge_11_33_e": [2.61, 2.71], "shift_against_N_pm_per_MV_per_cm": 0.27, "shift_against_N_pm_per_percent_of_strain": 1.03}, "Sc": {"coordination": 4.0, "bond_A": 2.08, "bader_charge_e": 1.89, "born_charge_11_33_e": [2.97, 3.29], "shift_against_N_pm_per_MV_per_cm": 0.48, "shift_against_N_pm_per_percent_of_strain": 2.15}, "Ca": {"coordination": 4.0, "bond_A": 2.242, "bader_charge_e": 1.44, "born_charge_11_33_e": [2.3, 2.33], "shift_against_N_pm_per_MV_per_cm": 0.32, "shift_against_N_pm_per_percent_of_strain": 2.27}, "N": {"coordination": 3.7, "bond_A": 1.934, "bader_charge_e": -2.33, "born_charge_11_33_e": [-2.71, -2.85]}, "O": {"coordination": 3.2, "bond_A": 1.892, "bader_charge_e": -1.7, "born_charge_11_33_e": [-2.26, -2.43], "shift_against_N_pm_per_MV_per_cm": 0.09, "shift_against_N_pm_per_percent_of_strain": 0.62}}, "largest_shear_stress_that_the_held_shape_leaves_GPa": 0.9, "vacancies'_and_guest_anions'_sites": [{"what": "O", "bonded_sites": ["Al", "Al", "Ca", "Sc"], "nearest_dopant_A": 2.0}, {"what": "O", "bonded_sites": ["Al", "Al", "Al", "Ca"], "nearest_dopant_A": 2.0}], "effective_polar_frequency_11_33_per_cm": [610, 492], "ions'_part_of_the_permittivity_33": {"linear": 7.43, "between fields of ±1 MV/cm": 7.42}, "with_the_ions_clamped": {"e33_C_per_m2": -0.48, "C33_GPa": 371}, "ions'_part_of_e33_C_per_m2": {"linear": 2.7, "between strains of ±0.5%": 2.71}}}}, "changes": {"from": "AlN with Sc on 25% of the cation sites, stress-free", "the wurtzite phase's static permittivity along c": {"r²SCAN+rVV10": 0.45, "r²SCAN": 0.48, "PBEsol": 0.55, "LDA": 0.53, "HSE06": 0.47, "methods_agree_on_the_sign": "yes"}, "the wurtzite phase's e33, in C/m²": {"r²SCAN+rVV10": -0.02, "r²SCAN": -0.02, "PBEsol": 0.01, "LDA": 0.02, "HSE06": -0.03, "methods_agree_on_the_sign": "no"}, "the wurtzite phase's d33 with its plane clamped, in pm/V": {"r²SCAN+rVV10": 0.41, "r²SCAN": 0.41, "PBEsol": 0.75, "LDA": 0.78, "HSE06": 0.44, "methods_agree_on_the_sign": "yes"}, "the wurtzite phase's thickness coupling kt², in %": {"r²SCAN+rVV10": 0.0, "r²SCAN": 0.0, "PBEsol": 0.5, "LDA": 0.6, "HSE06": -0.1, "methods_agree_on_the_sign": "too close to tell"}, "the wurtzite phase's C33, in GPa": {"r²SCAN+rVV10": -13, "r²SCAN": -14, "PBEsol": -14, "LDA": -14, "HSE06": -13, "methods_agree_on_the_sign": "yes"}}, "r²SCAN+rVV10_structure_of_the_wurtzite_phase": {"cell_A": [[9.74, 0.0, 0.0], [0.0, 11.247, 0.0], [0.0, 0.0, 10.02]], "fractional_positions": {"Al": "0.9982 0.0041 0.0015; 0.1627 0.2509 0.0005; 0.0010 0.1610 0.2526; 0.1681 0.4034 0.2492; 0.9943 0.9986 0.5013; 0.1514 0.2548 0.5014; 0.9989 0.1584 0.7520; 0.1600 0.4167 0.7549; 0.0009 0.4941 0.9945; 0.1606 0.9229 0.2558; 0.9973 0.5014 0.5137; 0.1556 0.7533 0.5146; 0.9937 0.6665 0.7514; 0.1621 0.9233 0.7483; 0.3322 0.1747 0.2638; 0.5019 0.4118 0.2565; 0.5102 0.2511 0.4998; 0.3341 0.4966 0.0080; 0.5022 0.7498 0.9966; 0.5062 0.9235 0.2571; 0.5100 0.7533 0.5073; 0.5014 0.9156 0.7472; 0.8367 0.2467 0.0092; 0.6656 0.1617 0.2595; 0.6730 0.9958 0.5040; 0.8343 0.2422 0.4935; 0.6721 0.1537 0.7456; 0.6658 0.5046 0.0064; 0.8337 0.7520 0.9979; 0.8332 0.9231 0.2540; 0.6702 0.5054 0.5041; 0.8343 0.7501 0.5089; 0.6704 0.6747 0.7545; 0.8400 0.9142 0.7490", "Sc": "0.1640 0.7558 0.9801; 0.3305 0.0029 0.0077; 0.5058 0.2527 0.0001; 0.3323 0.9968 0.4824; 0.3292 0.1700 0.7317; 0.5018 0.4194 0.7448; 0.3350 0.6771 0.2446; 0.3268 0.4959 0.4851; 0.3363 0.6649 0.7378; 0.6739 0.9947 0.9940; 0.8326 0.4097 0.2399; 0.6653 0.6771 0.2440", "Ca": "0.0038 0.6682 0.2449; 0.8302 0.4047 0.7485", "N": "0.9993 0.0031 0.1931; 0.1645 0.2434 0.1937; 0.9981 0.1620 0.4419; 0.1414 0.4111 0.4336; 0.9990 0.0013 0.6902; 0.1387 0.2573 0.6902; 0.9968 0.1703 0.9424; 0.1674 0.4152 0.9473; 0.1804 0.7760 0.1807; 0.9972 0.6650 0.4704; 0.1465 0.9103 0.4442; 0.0158 0.5096 0.6996; 0.1530 0.7599 0.7101; 0.9853 0.6549 0.9480; 0.1558 0.9350 0.9342; 0.3336 0.0090 0.2292; 0.5018 0.2466 0.2109; 0.3292 0.1875 0.4580; 0.5165 0.4127 0.4465; 0.3332 0.9894 0.6929; 0.5228 0.2415 0.6890; 0.3241 0.1768 0.9408; 0.5018 0.4283 0.9532; 0.3307 0.4852 0.2052; 0.4989 0.7721 0.1838; 0.3319 0.6837 0.4650; 0.5185 0.9117 0.4445; 0.3184 0.4863 0.6881; 0.5149 0.7583 0.6942; 0.3451 0.6569 0.9528; 0.4971 0.9082 0.9349; 0.6665 0.0047 0.2026; 0.8321 0.2315 0.1986; 0.6697 0.1612 0.4483; 0.8332 0.4115 0.4633; 0.6712 0.9937 0.6972; 0.6857 0.1716 0.9308; 0.8321 0.4138 0.9836; 0.6541 0.4971 0.1950; 0.8252 0.7734 0.1812; 0.6709 0.6692 0.4511; 0.8343 0.9157 0.4465; 0.6579 0.5224 0.6888; 0.8337 0.7532 0.6994; 0.6688 0.6686 0.9489; 0.8513 0.9115 0.9359", "O": "0.0200 0.4789 0.1791; 0.8352 0.2137 0.6786"}}, "run_times": ["one phase's search with PET-MAD, and its r²SCAN+rVV10 relaxations in our DFT code, 2 runs (96 atoms): 511 to 1,493 s each on 8 vCPUs (AMD EPYC, Intel Xeon).", "r²SCAN+rVV10 relaxations and responses to fields and strains, for 1 phase, in our DFT code (96 atoms): 1,782 s on 16 vCPUs (Intel Xeon).", "the phases relaxed again in r²SCAN, in our DFT code, with steps from PET-MAD (96 atoms): 41 s on 8 vCPUs (Intel Xeon).", "r²SCAN relaxations and responses to fields and strains, for 1 phase, in our DFT code (96 atoms): 502 s on 16 vCPUs (AMD EPYC).", "the phases relaxed again in PBEsol, in our DFT code, with steps from PET-MAD (96 atoms): 32 s on 8 vCPUs (AMD EPYC).", "PBEsol relaxations and responses to fields and strains, for 1 phase, in our DFT code (96 atoms): 275 s on 16 vCPUs (Intel Xeon).", "the phases relaxed again in LDA, in our DFT code, with steps from PET-MAD (96 atoms): 94 s on 8 vCPUs (Intel Xeon).", "LDA relaxations and responses to fields and strains, for 1 phase, in our DFT code (96 atoms): 225 s on 16 vCPUs (AMD EPYC).", "HSE06 relaxations and responses to fields and strains, for 1 phase, in our DFT code (96 atoms): 6,431 s on 16 vCPUs (AMD EPYC 9755)."]}